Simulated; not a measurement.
{"formula": "Rb2ZnMnF6", "space_group": "Fm-3m", "property": "band gap", "method": {"name": "HSE06, without phonons or spin–orbit coupling", "program": "dft"}, "notes": ["Whether the gap is direct is judged in the zone of the magnetic cell, which is twice as large as the crystal's primitive cell and folds its bands.", "Excitations within a partly filled d shell can absorb light far below this gap.", "The remaining notes are on the crystal's structure and ground state.", "r²SCAN+U can choose the wrong magnetic order, or give one to a crystal that really has none."], "values": {"band_gap_eV": 4.89, "gap_type": "direct", "least_direct_gap_eV": 4.89, "sizes_of_the_largest_moments_within_atomic_spheres_μB": {"Mn": 4.28}}, "structure": {"cell": {"a": 8.345}, "sites": [["Rb", "8c", 0.25, 0.25, 0.25], ["Zn", "4a", 0, 0, 0], ["Mn", "4b", 0.5, 0.5, 0.5], ["F", "24e", 0.2453, 0, 0]], "relaxed_in": "r²SCAN+U (U = 1.7 eV on Mn)", "starting_structure": "a calculated one from the Alexandria database"}, "ground_state": {"method": "r²SCAN+U", "program": "dft", "energy_above_hull_meV_per_atom": 0, "band_gap_eV": 3.74, "magnetic_order": "antiferromagnetic"}, "notes_on_the_results": {"on_the_method": {"known_error": "We have no test on such salts of divalent manganese, and in our tests on ten ionic halides without moments, to which it gave 4 to 6 eV, HSE06 was 1.1 to 2.6 eV narrower than the measured band gap."}}, "run_times": {"this_property": ["HSE06 single point (20 atoms, 32 k-points, spin-polarised): 42 s on 16 vCPUs (Intel Xeon)."]}}